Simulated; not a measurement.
{"formula": "Nb3Fe2", "space_group": "P4/mmm", "property": "relaxed structure and formation energy", "method": {"name": "r²SCAN", "program": "dft", "known_error": "On magnetic metals in our tests, it missed measured formation enthalpies by 0.08 eV per atom and volumes by 2% on average. Its competing phases and elements may have used any of our builds. Put on one zero, their energies agreed within 0.13 meV per atom in nine of ten, but about one magnetic run in fifty ended in another state."}, "notes": ["A learned potential took the relaxation's first steps, and DFT finished it. No distortion of lower symmetry was looked for, except any that an order of spins or orbitals brings, so the crystal may be unstable against one.", "The hull is built from a list of measured and predicted phases of these elements, in the same method. Most of those were relaxed by a learned potential and then loosely by DFT, which in a few left the potential's cell as it was.", "In our tests the cohesive energies of 22 transition metals missed by 0.4 eV per atom on average, and a compound carries its elements' errors in proportion.", "The states at the Fermi level are averaged over about 0.1 eV.", "A label such as Nb1 counts that element's sites, in the structure's order.", "The formation energy is relative to bcc Nb and ferromagnetic bcc Fe.", "r²SCAN puts the magnetic metals Cr, Fe and Co too low in energy beside many of their compounds, so one that has been made can seem unstable, most of all where that element is among its competing phases. In our tests, the formation energies of CoSb, Co₂P, Zr₂Co, HfCo₂, FeGe, FeSi and Cr₃Si lay about 0.1 to 0.2 eV per atom above measured ones, but those of Pt's alloys with Cr or Fe (CrPt₃, FePt, FePt₃ and Fe₃Pt) lay about as far below.", "r²SCAN can give a metal moments that are too large, or that the real one lacks, and can choose the wrong order."], "caution": "Some of these results are doubtful; see the notes after them.", "structure": {"cell": {"a": 3.136, "c": 15.669}, "sites": [["Nb", "1a", 0, 0, 0], ["Nb", "1d", 0.5, 0.5, 0.5], ["Nb", "2g", 0, 0, 0.193], ["Nb", "2g", 0, 0, 0.3889], ["Fe", "2h", 0.5, 0.5, 0.0972], ["Fe", "2h", 0.5, 0.5, 0.2927]], "relaxed_in": "r²SCAN", "before_relaxation": {"source": "a guess, made by putting other elements into a known structure and scaling its cell", "space_group": "P4/mmm", "cell": {"a": 3.114, "c": 15.39}, "sites": [["Nb", "1a", 0, 0, 0], ["Nb", "1d", 0.5, 0.5, 0.5], ["Nb", "2g", 0, 0, 0.1948], ["Nb", "2g", 0, 0, 0.3954], ["Fe", "2h", 0.5, 0.5, 0.0978], ["Fe", "2h", 0.5, 0.5, 0.291]]}}, "values": {"formation_energy_eV_per_atom": 0.07, "energy_above_hull_meV_per_atom": 94, "cohesive_energy_eV_per_atom": 5.66, "band_gap_eV": 0.0, "states_at_fermi_level_per_eV_per_atom": 0.81, "unenhanced_sommerfeld_coefficient_mJ_per_K2_per_mol_of_atoms": 1.91, "density_g_per_cm3": 8.41, "volume_Å3_per_atom": 15.41, "magnetic_order": "ferromagnetic", "kind_of_order_is_decided_in_this_method": false, "net_moment_μB_per_formula_unit": 2.35, "dimensions_of_bonding": 3, "is_polar": false, "nearest_neighbours_Å": {"Nb–Fe": 2.68, "Nb–Nb": 2.82}, "neighbours": {"Nb1": "8 Fe at 2.69 Å and 6 Nb (2 at 3.02 and 4 at 3.14 Å)", "Nb2": "12 Nb (8 at 2.82 and 4 at 3.14 Å) and 2 Fe at 3.25 Å", "Nb3": "8 Fe (4 at 2.68 and 4 at 2.71 Å) and 6 Nb (1 at 3.02, 1 at 3.07 and 4 at 3.14 Å)", "Nb4": "4 Fe at 2.68 Å and 10 Nb at 2.82 to 3.48 Å", "Fe1": "8 Nb (4 at 2.68 and 4 at 2.69 Å) and 6 Fe (1 at 3.05, 1 at 3.06 and 4 at 3.14 Å)", "Fe2": "9 Nb (4 at 2.68, 4 at 2.71 and 1 at 3.25 Å) and 5 Fe (1 at 3.06 and 4 at 3.14 Å)"}, "lowest_mixture_of_other_formulas": [{"formula": "Nb6Fe7", "space_group": "R-3m", "share_of_atoms": 0.743, "formation_energy_eV_per_atom": -0.033, "structure_is_from": "the Materials Project"}, {"formula": "Nb", "share_of_atoms": 0.257}], "energy_above_that_mixture_meV_per_atom": 94}, "notes_on_the_results": {"notes": ["Another structure of this formula, one built by analogy with a form of Nb₃Os₂, in space group Cmm2, lies 54 meV per atom below the crystal. That structure has a formation energy of 0.016 eV per atom and 15.5 Å³ per atom, and is listed with 30 atoms in its primitive cell. On its own mesh of k-points, that structure's gap is zero in r²SCAN.", "The magnetic order is undecided, since the lowest states are too close to rank with confidence."]}, "run_times": {"relaxation_and_ground_state": ["The learned potential PET-OMat, first guess at the structure, which DFT may not use (10 atoms): 9 s on 4 vCPUs (AMD EPYC).", "r²SCAN single point, 3 runs (10 atoms, spin-polarised): from 19 s (64 k-points) to 35 s (256 k-points, light settings) on 4 vCPUs (AMD EPYC), summing to 74 s.", "r²SCAN relaxation, 5 runs (spin-polarised): from 17 s (10 atoms, 288 k-points, 7 steps) to 1.9 min (40 atoms, 72 k-points, 7 steps) on 16 vCPUs (AMD EPYC), summing to 3.4 min.", "r²SCAN single point, 13 runs (10 atoms): from 10 s (256 k-points, light settings) to 76 s (576 k-points, spin-polarised) on 4 vCPUs (AMD EPYC), summing to 6.3 min.", "r²SCAN single point, 25 runs (spin-polarised): from 10 s (20 atoms, 128 k-points, light settings) to 39 s (40 atoms, 64 k-points, light settings) on 16 vCPUs (AMD EPYC), summing to 6.9 min.", "r²SCAN single point with band energies (10 atoms, 576 k-points, bands at 162 k-points, spin-polarised): 23 s on 16 vCPUs (AMD EPYC).", "Together these used 3.4 vCPU-hours."]}}